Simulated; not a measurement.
{"formula": "Y3Sb2Te", "space_group": "Immm", "property": "relaxed structure and formation energy", "method": {"name": "r²SCAN+rVV10", "program": "dft", "known_error": "On compounds with a large volume per atom in our tests, it missed measured formation enthalpies by 0.06 eV per atom and volumes by 1.7% on average. Its competing phases and elements may have used any of our builds. Put on one zero, their energies agreed within 0.13 meV per atom in nine of ten, but about one magnetic run in fifty ended in another state."}, "notes": ["A learned potential took the relaxation's first steps, and DFT finished it. No distortion of lower symmetry was looked for, except any that an order of spins or orbitals brings, so the crystal may be unstable against one.", "The values with spin–orbit coupling rest on a further run, with no atom moved. All the others leave it out.", "The hull is built from a list of measured and predicted phases of these elements, in the same method. Most of those were relaxed by a learned potential and then loosely by DFT, which in a few left the potential's cell as it was.", "In our tests the cohesive energies of 22 transition metals missed by 0.4 eV per atom on average, and a compound carries its elements' errors in proportion.", "The states at the Fermi level are averaged over about 0.1 eV.", "A label such as Y1 counts that element's sites, in the structure's order.", "The formation energy is relative to hcp Y (ferromagnetic in r²SCAN+rVV10, unlike the real metal; the moments lower that metal by about 40 meV per Y atom), rhombohedral Sb and trigonal Te.", "Our list of phases has no other structure of this formula, so none was compared."], "values": {"formation_energy_eV_per_atom": -1.506, "energy_above_hull_meV_per_atom": 0, "cohesive_energy_eV_per_atom": 5.03, "band_gap_eV": 0.0, "states_at_fermi_level_per_eV_per_atom": 0.3, "unenhanced_sommerfeld_coefficient_mJ_per_K2_per_mol_of_atoms": 0.71, "density_g_per_cm3": 6.01, "volume_Å3_per_atom": 29.35, "magnetic_order": "none", "formation_energy_with_spin_orbit_eV_per_atom": -1.504, "band_gap_with_spin_orbit_eV": 0.0, "states_at_fermi_level_with_spin_orbit_per_eV_per_atom": 0.3, "dimensions_of_bonding": 3, "is_polar": false, "nearest_neighbours_Å": {"Y–Sb": 3.05, "Y–Te": 3.08}, "neighbours": {"Y1": "4 Sb at 3.07 Å and 2 Te at 3.08 Å", "Y2": "4 Sb (2 at 3.05 and 2 at 3.08 Å) and 2 Te at 3.14 Å", "Sb": "6 Y (2 at 3.05, 2 at 3.07 and 2 at 3.08 Å) [octahedron]", "Te": "6 Y (2 at 3.08 and 4 at 3.14 Å) [TeY₆ octahedron]"}, "lowest_mixture_of_other_formulas": [{"formula": "Y4Sb3Te", "space_group": "Pmmm", "share_of_atoms": 0.667, "formation_energy_eV_per_atom": -1.486, "structure_is_from": "Alexandria"}, {"formula": "Y2SbTe", "space_group": "R-3m", "share_of_atoms": 0.333, "formation_energy_eV_per_atom": -1.527, "structure_is_by_analogy": true}], "energy_above_that_mixture_meV_per_atom": -7}, "structure": {"cell": {"a": 4.365, "b": 6.161, "c": 13.096}, "sites": [["Y", "2a", 0, 0, 0], ["Y", "4i", 0, 0, 0.3272], ["Sb", "4j", 0.5, 0, 0.1648], ["Te", "2d", 0.5, 0, 0.5]], "relaxed_in": "r²SCAN+rVV10", "before_relaxation": {"source": "a calculated one from the Open Quantum Materials Database", "space_group": "Immm", "cell": {"a": 4.387, "b": 6.188, "c": 13.131}, "sites": [["Y", "2a", 0, 0, 0], ["Y", "4i", 0, 0, 0.3275], ["Sb", "4j", 0.5, 0, 0.1649], ["Te", "2d", 0.5, 0, 0.5]]}}, "notes_on_the_results": {"notes": ["The relaxed crystal is itself among the listed phases, one from OQMD.", "No lower state came from starting with parallel spins."]}, "run_times": {"relaxation_and_ground_state": ["The learned potential PET-MAD, first guess at the structure, which DFT may not use (6 atoms): 13 s on 4 vCPUs (AMD EPYC).", "r²SCAN+rVV10 single point, 5 runs (6 atoms): from 4 s (200 k-points, light settings) to 16 s (480 k-points) on 4 vCPUs (Intel Xeon), summing to 55 s.", "r²SCAN+rVV10 relaxation, 2 runs (6 atoms): 9 s (192 k-points, 5 steps) and 22 s (480 k-points, 4 steps) on 4 vCPUs (Intel Xeon 6975P-C).", "r²SCAN+rVV10 single point with band energies (6 atoms, 243 k-points, bands at 220 k-points): 13 s on 4 vCPUs (AMD EPYC 9R45).", "r²SCAN+rVV10 single point with density of states (6 atoms, 135 k-points, 1,080-point k-mesh for the density of states): 9 s on 4 vCPUs (AMD EPYC 9R45).", "r²SCAN+rVV10+SOC single point with density of states (6 atoms, 135 k-points, 1,080-point k-mesh for the density of states): 11 s on 16 vCPUs (AMD EPYC).", "Together these used 11 vCPU-minutes."]}}